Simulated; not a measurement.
{"title": "First ligand exchange, on hydroxylated wurtzite ZnO(0001), with 5.6 bridging OH per nm²: Hf(NMe₂)₄ binds at O–H and loses NMe₂ as HNMe₂", "sort": "first ligand exchange", "process": "Steps of this sort occur in a precursor's half-cycle of atomic layer deposition. These molecules and this surface are one of many combinations that were calculated for comparison, and need not be a working process.", "equation": "O–H* + Hf(NMe₂)₄ → O–Hf(NMe₂)₃* + HNMe₂", "notation": "A star marks what is bound to the surface. NMe₂ is dimethylamido.", "surface": "hydroxylated wurtzite ZnO(0001), with 5.6 bridging OH per nm²", "molecules": ["Hf(NMe₂)₄, tetrakis(dimethylamido)hafnium (TDMAH)", "HNMe₂, dimethylamine"], "series": [{"series": "on several surfaces: Hf(NMe₂)₄ binds at X–H and loses NMe₂ as HNMe₂", "what_changes": "the surface", "here": "hydroxylated wurtzite ZnO(0001), with 5.6 bridging OH per nm²"}, {"series": "on hydroxylated wurtzite ZnO(0001), with 5.6 bridging OH per nm²: M(NMe₂)₄ binds at O–H and loses NMe₂ as HNMe₂", "what_changes": "the central atom M", "here": "Hf"}, {"series": "on hydroxylated wurtzite ZnO(0001), with 5.6 bridging OH per nm²: HfL₄ binds at O–H and loses L as HL", "what_changes": "the ligand L", "here": "NMe₂"}], "method": {"slab": "The slab was cut from the bulk crystal, with 4 bilayers, of which the lowest 2 are held. It has one OH for every two top Zn, at places that were sought with the learned potential PET-MAD and ranked in r²SCAN+rVV10. Its back has H on half of the O, which fills its bands. The cell has r²SCAN+rVV10's own lattice constants. The slab is undoped, so the field of the crystal's spontaneous polarisation isn't screened by carriers. For this record DFT relaxed all but the 54 held atoms of the slab's 114 (Zn₄₈H₁₂O₅₄), in a periodic cell of 11.17 by 11.17 Å at 120° (1.08 nm²) that is 30 Å high.", "dft": "Plane-wave PAW DFT in our DFT code, with a cutoff of 540 eV (around which the plane waves fade out), the Γ point alone, Gaussian smearing of 0.01 eV and a dipole correction. Each gas is one molecule in a box, at the same cutoff. Structures were converged on r²SCAN+rVV10's own forces, to 0.03 eV/Å unless a doubt says otherwise, by our optimiser, in which a learned potential only chooses the next point. Each energy is then a single point with a search for lower electronic states, magnetic ones included. The values in HSE06-D3(BJ), rev-vdW-DF2 and RPBE are such single points on r²SCAN+rVV10's structures, and not those methods' own minima or saddles. RPBE has no dispersion term, so can put a state that dispersion binds, as it does a large adsorbed molecule, far too high.", "search": "Paths were searched with the potential PET-MAD (PET-MAD-S 1.6, learned from r²SCAN without spin), with D3(BJ) added. From 16 choices of reacting atoms it relaxed 215 poses with the bonds half made, tried to climb from 32 of them to saddles, and drove the bonds from 20 other starts, and found 37 paths, repeats included. The choices were of these sorts: at an OH bonded to three Zn, with that group's own hydrogen; at an OH bonded to three Zn, with the proton of a neighbour, an OH bonded to three Zn; at an O atom bonded to four Zn, with the proton of a neighbour, an OH bonded to three Zn; at an OH bonded to three Zn, with that group's own hydrogen, from a start that also touches an O atom bonded to four Zn; at an OH bonded to three Zn, with that group's own hydrogen, from a start that also touches an OH bonded to three Zn. A second learned potential made 188 further searches for saddles and relaxed 200 poses of the adsorbed gas. 6 of the lowest paths were then tried in DFT. The record gives one that runs downhill from the gas if there is one, and otherwise the lowest, preferring those without side reactions. Each saddle has a negative curvature in DFT, and was followed down on both sides. A lower path, or another reaction altogether, may exist. Any barrier between the gas and the path's start wasn't searched for in DFT.", "zero_point_terms": "They are harmonic, from the vibrations of 15 atoms at and around the reacting bonds, with all the others held. Each is for r²SCAN+rVV10's own states, and needn't suit a method whose value is between others. None is given for a value whose free molecule isn't wholly among those atoms.", "warnings": "The optimiser's points go through the program's interface for dynamics, which can warn of a trajectory's energy whenever the search jumps to an unrelated structure. A real change of electronic state at a given structure shows against its single point, and is then listed as a doubt."}, "known_errors": ["This sort of step missed our check against measurements. Against 4 measured apparent activation energies, of silanes with silica's OH and of water with Al–CH₃, with zero-point terms added, r²SCAN+rVV10 was off by 0.27 eV on average (31% of their mean size), and too low in 2. On the same structures the error was 0.26 eV (30%) in HSE06-D3(BJ), 0.28 eV (33%) in rev-vdW-DF2, 0.48 eV (56%) in RPBE. Of 5 differences over 0.3 eV between those cases, r²SCAN+rVV10 had the right sign in 3, and was off by 0.45 eV (55%) on average. One reference was measured in supercritical CO₂, and one is our slope through two measured rates. No barrier of a metal precursor, or on a nitride, was checked. As a rough test of energies, one molecule's ligand exchanges in r²SCAN+rVV10 released this share of a whole cycle's measured heat, which includes the film's condensation: 72% for Al₂O₃.", "In 97 random steps of this kind, searched with one potential, a second search with twice the tries found a path more than 0.1 eV lower, or one with no barrier, in 16, where barriers averaged 0.9 eV. Three slower ones hadn't ended, and neither search can find a mechanism that wasn't among its routes.", "On our structures, mostly of non-metals, VASP's single points repeated 133 of r²SCAN+rVV10's barriers to 0.008 eV on average (1% of their mean size), and 159 reaction energies to 0.012 eV (1%). A finer k-mesh moved such values by under 0.01 eV on average (under 1%), and by 0.17 eV at most.", "Energies are electronic ones, extrapolated to no smearing, with no zero-point, thermal or entropy terms and no spin–orbit coupling. They hold for this slab and coverage, and the slab's size wasn't varied for this case."], "doubts": ["Some of these results are doubtful; see the notes after them."], "reacting_bonds": {"site_and_mechanism": "at an OH bonded to three Zn, with that group's own hydrogen, from a start that also touches an O atom bonded to four Zn (as the search began, since a pair that it drew together doesn't meet on the path)", "bonds_to_form": ["H111–N126", "Hf115–O105"], "bonds_to_break": ["O105–H111"], "pairs_that_the_search_drew_together": ["Hf115–O82"], "bonds_free_to_break_or_stay": ["Hf115–N126"]}, "outcome": "One saddle was found on the path.", "values": [{"quantity": "barrier"}, {"quantity": "saddle's energy from the gas", "definition": "The energy of the saddle less that of the reactants apart. It's negative where the saddle lies below the gas's level.", "eV": {"r²SCAN+rVV10": -2.74, "HSE06-D3(BJ)": -2.81, "rev-vdW-DF2": -2.3, "RPBE": -0.01}, "agreement": "The slab's 3 methods with dispersion agree on the sign, and span 0.51 eV, or 19% of r²SCAN+rVV10's value."}, {"quantity": "reverse barrier"}, {"quantity": "adsorption energy", "definition": "The energy of the adsorbed complex less that of the reactants apart. It's negative where the gas binds. The value includes a change of the surface's own, in which Zn99–O105 parted. Places near the reacting sites were searched, and DFT also began from the lowest pose of a separate search over the whole face.", "eV": {"r²SCAN+rVV10": -3.36, "HSE06-D3(BJ)": -3.3, "rev-vdW-DF2": -2.68, "RPBE": 0.22}, "agreement": "The slab's 3 methods with dispersion agree on the sign, and span 0.68 eV, or 20% of r²SCAN+rVV10's value. RPBE, without dispersion, has the opposite sign to r²SCAN+rVV10."}, {"quantity": "reaction energy", "definition": "The energy of the products apart less that of the reactants apart. It's negative where the step releases energy. The surface after was relaxed from this path's end, and may not be in its lowest form.", "eV": {"r²SCAN+rVV10": -3.06, "HSE06-D3(BJ)": -3.11, "rev-vdW-DF2": -2.63, "RPBE": -0.87}, "agreement": "The slab's 3 methods with dispersion agree on the sign, and span 0.48 eV, or 16% of r²SCAN+rVV10's value. RPBE, without dispersion, has the same sign as r²SCAN+rVV10."}, {"quantity": "reaction energy to the lowest product found", "definition": "The same equation's energy, to the lowest product of a separate search over sites and conformers, which a learned potential proposed and DFT relaxed. No path to that product was calculated. This case's series take this value. Its route or site, before it relaxed: with the Hf set on two O of the face's, in a search over the places beside its anchor. In it O103 is bonded to Hf115 and Zn97; Hf115 is bonded to O103, N117, O107, N144 and N135. It's the lower of the two in r²SCAN+rVV10, but in RPBE the product of the plain reaction energy lies lower.", "eV": {"r²SCAN+rVV10": -3.19, "HSE06-D3(BJ)": -3.21, "rev-vdW-DF2": -2.68, "RPBE": -0.7}, "agreement": "The slab's 3 methods with dispersion agree on the sign, and span 0.53 eV, or 17% of r²SCAN+rVV10's value. RPBE, without dispersion, has the same sign as r²SCAN+rVV10."}, {"quantity": "reaction energy before anything leaves", "definition": "The energy of the path's end less that of the reactants apart.", "eV": {"r²SCAN+rVV10": -3.46, "HSE06-D3(BJ)": -3.48, "rev-vdW-DF2": -3.01, "RPBE": -0.75}, "agreement": "The slab's 3 methods with dispersion agree on the sign, and span 0.47 eV, or 14% of r²SCAN+rVV10's value. RPBE, without dispersion, has the same sign as r²SCAN+rVV10."}, {"quantity": "desorption energy of what leaves", "definition": "The energy of the products apart less that of the path's end. It includes the surface's relaxation afterwards, and no barrier to it was searched for.", "eV": {"r²SCAN+rVV10": 0.41, "HSE06-D3(BJ)": 0.37, "rev-vdW-DF2": 0.38, "RPBE": -0.12}, "agreement": "The slab's 3 methods with dispersion agree on the sign, and span 0.04 eV, or 10% of r²SCAN+rVV10's value. RPBE, without dispersion, has the opposite sign to r²SCAN+rVV10."}], "states": {"about": "All of these are r²SCAN+rVV10's, unless a key names another method. An atom's number is its place in the cell, and a bonded neighbour is any atom within about 1.3 times the sum of the covalent radii, which at a saddle can be a mere contact. Energies count from the surface before the step, with any arriving gas far away. An imaginary wavenumber is from DFT's curvature along a direction that the optimiser's model gave, so its size is a lower limit. Stiff vibrations are the harmonic ones above 1300 cm⁻¹, of the atoms around the reacting bonds alone. A slab's gap and edges are those of the whole thin slab at its k-points, surface states and underside included, so they aren't the material's own. Where a molecule has no bound empty level, its LUMO is a state of its box. The dipole is the whole cell's, and is positive where its positive end is on top.", "in_order": [{"state": "the surface before the step", "is": "a minimum", "lengths_Å": {"O105–H111": 0.96}, "stiff_vibrations_per_cm": [3830], "bonded_neighbours_Å": {"O105": "H111 0.96, Zn99 2.09, Zn91 2.20, Zn94 2.20", "H111": "O105 0.96"}, "bader_charges_e": {"O82": -1.27, "O105": -1.25, "H111": 0.54}, "gap_eV": {"r²SCAN+rVV10": 1.57, "HSE06-D3(BJ)": 2.86}, "band_edges_from_the_vacuum_eV": {"r²SCAN+rVV10": {"highest_filled": -4.23, "lowest_empty": -2.67}, "HSE06-D3(BJ)": {"highest_filled": -4.99, "lowest_empty": -2.13}}, "dipole_e_Å": 0.35}, {"state": "the arriving gas", "is": "a molecule of HfC₈H₂₄N₄", "lengths_Å": {"Hf115–N126": 2.04}, "bonded_neighbours_Å": {"Hf115": "N117 2.03, N135 2.03, N144 2.04, N126 2.04", "N126": "C125 1.44, C127 1.45, Hf115 2.04"}, "bader_charges_e": {"Hf115": 2.4, "N126": -1.27}, "homo_lumo_gap_eV": {"r²SCAN+rVV10": 4.44, "HSE06-D3(BJ)": 4.79}}, {"state": "the adsorbed complex", "is": "a minimum off the path, the lowest that was found with the gas whole, which may lie at another site", "energy_eV": -3.36, "lengths_Å": {"Hf115–N126": 2.09, "Hf115–O105": 2.21, "Hf115–O108": 2.22}, "stiff_vibrations_per_cm": [3681], "bonded_neighbours_Å": {"O105": "H111 0.97, Zn94 2.01, Hf115 2.21", "O108": "H114 0.97, Zn101 1.98, Hf115 2.22", "Hf115": "N117 2.09, N126 2.09, N144 2.23, N135 2.25, O105 2.21, O108 2.22", "N126": "C125 1.45, C127 1.45, Hf115 2.09"}, "bader_charges_e": {"O105": -1.28, "O108": -1.28, "Hf115": 2.56, "N126": -1.23, "sum over the atoms from the gas": 0.12}, "gap_eV": {"r²SCAN+rVV10": 0.62, "HSE06-D3(BJ)": 1.58}, "dipole_e_Å": -0.46, "other_bonds_since_the_reactants": "Zn91–N144, Zn99–N135 and O108–Hf115 formed, and Zn91–O105, Zn91–O108, Zn93–O104, Zn94–O106, Zn95–O107, Zn96–O108 and Zn99–O105 parted"}, {"state": "the path's start", "is": "a minimum", "energy_eV": -2.93, "lengths_Å": {"H111–N126": 2.1, "Hf115–O105": 2.19, "O105–H111": 0.97, "Hf115–O82": 5.18, "Hf115–N126": 2.17}, "stiff_vibrations_per_cm": [3590], "bonded_neighbours_Å": {"O105": "H111 0.97, Zn99 1.94, Hf115 2.19", "H111": "O105 0.97", "Hf115": "N117 2.08, N135 2.10, N126 2.17, N144 2.43, O108 2.16, O105 2.19", "N126": "C127 1.45, C125 1.45, Hf115 2.17"}, "bader_charges_e": {"O82": -1.27, "O105": -1.28, "H111": 0.57, "Hf115": 2.6, "N126": -1.23, "sum over the atoms from the gas": 0.09}, "gap_eV": {"r²SCAN+rVV10": 0.11, "HSE06-D3(BJ)": 0.87}, "dipole_e_Å": -0.64, "other_bonds_since_the_reactants": "Zn91–N144 and O108–Hf115 formed, and Zn91–O105, Zn91–O108, Zn93–O104, Zn94–O105 and Zn96–O108 parted"}, {"state": "the saddle", "is": "a saddle", "energy_eV": -2.74, "lengths_Å": {"H111–N126": 1.38, "Hf115–O105": 2.09, "O105–H111": 1.16, "Hf115–O82": 4.96, "Hf115–N126": 2.32}, "angles_deg": {"O105–H111–N126": 143, "Hf115–N126–H111": 68, "H111–O105–Hf115": 80, "N126–Hf115–O105": 66}, "imaginary_wavenumber_per_cm": 900, "stiff_vibrations_per_cm": [1373, 1672], "bonded_neighbours_Å": {"O105": "H111 1.16, Zn99 1.89, Hf115 2.09", "H111": "O105 1.16, Hf115 2.21", "Hf115": "O105 2.09, O108 2.18, N135 2.09, N117 2.09, N126 2.32, N144 2.34, H111 2.21", "N126": "C127 1.45, C125 1.45, Hf115 2.32"}, "bader_charges_e": {"O82": -1.27, "O105": -1.31, "H111": 0.56, "Hf115": 2.59, "N126": -1.23}, "gap_eV": {"r²SCAN+rVV10": 0.37, "HSE06-D3(BJ)": 1.35}, "dipole_e_Å": -0.62, "other_bonds_since_the_reactants": "Zn91–N144 and O108–Hf115 formed, and Zn91–O105, Zn91–O108, Zn93–O104, Zn94–O105 and Zn96–O108 parted"}, {"state": "the path's end", "is": "a minimum", "energy_eV": -3.46, "lengths_Å": {"H111–N126": 1.02, "Hf115–O105": 1.94, "O105–H111": 2.41, "Hf115–O82": 4.91, "Hf115–N126": 2.43}, "stiff_vibrations_per_cm": [1438, 3440], "bonded_neighbours_Å": {"O105": "Zn99 1.86, Hf115 1.94", "H111": "N126 1.02", "Hf115": "O105 1.94, O108 2.18, N135 2.10, N117 2.17, N144 2.31, N126 2.43", "N126": "H111 1.02, C127 1.46, C125 1.47, Hf115 2.43"}, "bader_charges_e": {"O82": -1.27, "O105": -1.29, "H111": 0.37, "Hf115": 2.58, "N126": -1.09}, "gap_eV": {"r²SCAN+rVV10": 0.12, "HSE06-D3(BJ)": 1.05}, "dipole_e_Å": -0.56, "other_bonds_since_the_reactants": "Zn91–N144 and O108–Hf115 formed, and Zn91–O105, Zn91–O108, Zn93–O104, Zn94–O105 and Zn96–O108 parted"}, {"state": "the surface after the step", "is": "a minimum", "lengths_Å": {"Hf115–O105": 1.88, "Hf115–O82": 4.72}, "bonded_neighbours_Å": {"O105": "Hf115 1.88, Zn99 1.93", "Hf115": "O105 1.88, O108 2.06, N135 2.04, N144 2.29, N117 2.31"}, "bader_charges_e": {"O82": -1.27, "O105": -1.25, "Hf115": 2.52}, "gap_eV": {"r²SCAN+rVV10": 1.41, "HSE06-D3(BJ)": 2.46}, "band_edges_from_the_vacuum_eV": {"r²SCAN+rVV10": {"highest_filled": -4.92, "lowest_empty": -3.51}, "HSE06-D3(BJ)": {"highest_filled": -5.54, "lowest_empty": -3.08}}, "dipole_e_Å": -0.2, "other_bonds_since_the_reactants": "Zn91–N144, Zn95–N117 and O108–Hf115 formed, and Zn91–O105, Zn91–O108, Zn92–O106, Zn93–O104, Zn94–O105 and Zn96–O108 parted"}, {"state": "the leaving gas", "is": "a molecule of C₂H₇N", "lengths_Å": {"H111–N126": 1.01}, "stiff_vibrations_per_cm": [1477, 3515], "bonded_neighbours_Å": {"H111": "N126 1.01", "N126": "H111 1.01, C125 1.45, C127 1.45"}, "bader_charges_e": {"H111": 0.34, "N126": -1.03}, "homo_lumo_gap_eV": {"r²SCAN+rVV10": 5.14, "HSE06-D3(BJ)": 5.59}}]}, "structures": {"about": "Positions in Å of the reacting groups and the atoms that hold them, with the vacuum along +z. The slab is periodic in its plane, so two bonded atoms may be printed a cell apart. The minima and saddles are r²SCAN+rVV10's."}, "notes_on_the_results": {"doubts": ["The path's start lies 0.44 eV above the adsorbed complex. No path up to it was converged, so a higher saddle may lie there. Or a much easier way may start from that complex."]}, "run_times": ["search for the step's paths with the learned potential PET-MAD and D3(BJ) (151 atoms): 9,286 s on 16 vCPUs (AMD EPYC).", "first guesses at the step's saddles with the learned potential PET-MAD and D3(BJ) (151 atoms): 809 s on 16 vCPUs (AMD EPYC).", "searches for saddles and their ends with a learned potential, and not DFT, 3 runs (151 atoms): 32 to 299 s each on one shared H100.", "turning groups about their bonds, with no energies: 4 s on 4 vCPUs (AMD EPYC).", "relaxations with a learned potential, and not DFT, 2 runs (141 to 151 atoms): 29 to 74 s each on one shared H100.", "checks of the proposed structures with the learned potential PET-MAD and D3(BJ), 2 runs (151 atoms): 65 to 495 s each on 8 vCPUs (Intel Xeon).", "r²SCAN+rVV10 relaxation in our DFT code, with the learned potential PET-MAD choosing the steps, 12 runs (114 to 151 atoms): 48 to 321 s each on 16 vCPUs (AMD EPYC, AMD EPYC 9755, Intel Xeon).", "r²SCAN+rVV10 single point in our DFT code, with a search for lower electronic states, 15 runs (114 to 151 atoms): 73 to 350 s each on 16 vCPUs (AMD EPYC, AMD EPYC 9755, Intel Xeon).", "r²SCAN+rVV10 relaxation of a molecule in our DFT code, with the learned potential PET-MAD choosing the steps (37 atoms): 97 s on 16 vCPUs (AMD EPYC).", "r²SCAN+rVV10 single point of a molecule in our DFT code, with a search for lower electronic states (37 atoms): 53 s on 16 vCPUs (AMD EPYC).", "r²SCAN+rVV10 search for saddles and their ends in our DFT code, with the learned potential PET-MAD choosing the steps (151 atoms): 1,200 s on 16 vCPUs (AMD EPYC).", "search for the lowest product with the learned potential PET-MAD and D3(BJ) (151 atoms): 1,011 s on 16 vCPUs (AMD EPYC).", "relaxations with the learned potential PET-MAD and D3(BJ) (141 atoms): 80 s on 16 vCPUs (Intel Xeon).", "r²SCAN+rVV10 relaxation of a molecule in our DFT code, with the learned potential PET-MAD choosing the steps, 2 runs (10 atoms): 24 to 28 s each on 8 vCPUs (AMD EPYC).", "r²SCAN+rVV10 single point of a molecule in our DFT code, with a search for lower electronic states, 2 runs (10 atoms): 23 s each on 8 vCPUs (AMD EPYC).", "rev-vdW-DF2 single point in our DFT code, with a search for lower electronic states, 2 runs (114 to 141 atoms): 60 to 89 s each on 16 vCPUs (AMD EPYC, Intel Xeon).", "RPBE single point in our DFT code, with a search for lower electronic states, 2 runs (114 to 141 atoms): 37 to 69 s each on 16 vCPUs (AMD EPYC, Intel Xeon).", "HSE06-D3(BJ) single point in our DFT code, with a search for lower electronic states (141 atoms): 21 s on one H100.", "ωB97M-V single point in our DFT code, with a search for lower electronic states (141 atoms): 28 s on one H100.", "rev-vdW-DF2 single point of a molecule in our DFT code, with a search for lower electronic states (37 atoms): 39 s on 16 vCPUs (AMD EPYC).", "RPBE single point of a molecule in our DFT code, with a search for lower electronic states (37 atoms): 22 s on 16 vCPUs (AMD EPYC).", "HSE06-D3(BJ) single point of a molecule in our DFT code, with a search for lower electronic states (37 atoms): 14 s on one H200.", "rev-vdW-DF2 single point of a molecule in our DFT code, with a search for lower electronic states (10 atoms): 35 s on 8 vCPUs (Intel Xeon).", "RPBE single point of a molecule in our DFT code, with a search for lower electronic states (10 atoms): 25 s on 8 vCPUs (Intel Xeon).", "HSE06-D3(BJ) single point of a molecule in our DFT code, with a search for lower electronic states (10 atoms): 32 s on 8 vCPUs (AMD EPYC).", "HSE06-D3(BJ) single point in our DFT code, with a search for lower electronic states (114 atoms): 17 s on one H200.", "rev-vdW-DF2 single points on 5 structures in our DFT code, with a search for lower electronic states (151 atoms): 888 s on 16 vCPUs (AMD EPYC 9755).", "RPBE single points on 5 structures in our DFT code, with a search for lower electronic states (151 atoms): 688 s on 16 vCPUs (AMD EPYC 9755).", "HSE06-D3(BJ) single points on 5 structures in our DFT code, with a search for lower electronic states (151 atoms): 2,600 s on 16 vCPUs (AMD EPYC 9755).", "r²SCAN+rVV10 force constants by finite differences in our DFT code, 7 runs (37 to 151 atoms): 436 to 1,827 s each on 16 vCPUs (AMD EPYC, AMD EPYC 9755, Intel Xeon).", "r²SCAN+rVV10 force constants by finite differences in our DFT code (10 atoms): 143 s on 8 vCPUs (Intel Xeon).", "search for paths from the adsorbed complex with the learned potential PET-MAD and D3(BJ) (151 atoms): 5,808 s on 8 vCPUs (AMD EPYC 9755).", "r²SCAN+rVV10 search for a saddle in our DFT code, with the learned potential PET-MAD choosing the steps, 2 runs (151 atoms): 218 to 297 s each on 16 vCPUs (AMD EPYC 9755)."]}